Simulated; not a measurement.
{"formula": "Tl2Ba2CaCu2O8", "space_group": "I4/mmm", "property": "the elastic constants, and the bulk, shear and Young's moduli, in a hybrid", "method": {"name": "small strains in a hybrid, starting from the crystal as relaxed in r²SCANh", "program": "dft", "run_in": "r²SCANh", "as_run": ["The DFT code strained the relaxed crystal in r²SCANh. Its stresses aren't corrected for its coarse k-mesh, since we make no such correction for a magnetic insulator."], "in_general": "The crystal is strained slightly along each independent direction, in the hybrid that relaxed it and its own magnetic order. Each cell's atoms are relaxed on a coarse k-mesh, and r²SCAN's change of stress on a fine one corrects for that, except in a magnetic or correlated insulator, or where a strain nearly closes r²SCAN's gap. The moduli are Hill's means at 0 K. The DFT code relaxes the crystal and each strained cell's atoms, and gives the stresses. Our own scripts combine them and fit the constants."}, "notes": ["The DFT code strained the relaxed crystal in r²SCANh. Its stresses aren't corrected for its coarse k-mesh, since we make no such correction for a magnetic insulator."], "structure": {"cell": {"a": 3.85, "c": 29.895}, "sites": [["Tl", "4e", 0, 0, 0.2877], ["Ba", "4e", 0, 0, 0.1159], ["Ca", "2a", 0, 0, 0], ["Cu", "4e", 0, 0, 0.4493], ["O", "4e", 0, 0, 0.2201], ["O", "4e", 0, 0, 0.3537], ["O", "8g", 0, 0.5, 0.052]], "relaxed_in": "r²SCANh", "starting_structure": "a calculated one from the Materials Project"}, "values": {"bulk_modulus_in_GPa": 99, "shear_modulus_in_GPa": 51, "Young's_modulus_in_GPa": 132}, "notes_on_the_results": {"notes": ["Elastic constants in GPa (atoms relaxed under strains of about 1%, x along a and y in the plane of a and b, averaged over magnetic domains): C₁₁ = 188, C₁₂ = 81.6, C₁₃ = 54.4, C₃₃ = 147, C₄₄ = 40.7, C₆₆ = 71.8.", "A polycrystal, by Hill's mean: bulk modulus 99.0 GPa, shear modulus 51.5 GPa, Young's modulus 132 GPa, Poisson's ratio 0.28."]}, "run_times": {"this_calculation": ["r²SCANh relaxation in a fixed cell for the elastic constants, 4 runs (30 atoms, 20 k-points, spin-polarised): from 84 s (3 steps) to 4.3 min (6 steps) on 16 vCPUs, summing to 11 min.", "r²SCANh relaxation in a fixed cell for the elastic constants, 3 runs (30 atoms, 20 k-points, spin-polarised, 5 steps): 54 s to 1.9 min each on 32 vCPUs, summing to 4.1 min.", "Together these used 5.1 vCPU-hours."]}}